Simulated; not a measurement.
{"formula": "Ti8ON7", "space_group": "Fm-3m", "property": "lattice thermal conductivity", "of": {"temperature_K": 600}, "method": {"name": "the phonons' Boltzmann equation with three-phonon, four-phonon and isotope scattering but none by electrons, and wave-like tunnelling between branches, on forces from r²SCAN", "program": "The DFT code, phono3py 4.13 and FourPhonon 1.3, with our own scripts for the force constants", "known_error": "In our test on six metals, against the lattice's part in published calculations that have the electrons' scattering, three came within 15% and three were about 2 to 4 times too high, and four carbides and nitrides that we checked for their high values were 4 to 9 times too high."}, "notes": ["The conductivity is the ordered model's. Scattering by disorder is left out, so the disordered alloy's may be several times lower, above all where it mixes unlike masses.", "The conductivity is a mean over directions, for the perfect lattice as it is at 0 K, whether or not that survives to this temperature.", "The force constants were fitted to the forces in 40 randomly displaced supercells, without the long-range forces of Born charges, which need a gap.", "In r²SCAN the crystal has no gap, or one of under 0.1 eV. Heat that electrons carry, which is most of a good metal's, is left out, and so is their scattering of phonons. In our test, InAs, InSb and black phosphorus, whose calculated gaps are under 0.1 eV, came within 13% of their measured conductivities. Cu, TiC and θ-TaN came within 15% of the lattice's part in published calculations that have that scattering, but W was 4 times as high. Al was about 2 to 3.5 times as high as published even without it. TiN, HfN, TaC and NbC, which were checked for their high values, were 4 to 9 times as high as published lattice parts.", "The strongest bonds set the cubic forces' share, which says little of a loosely held atom.", "The carriers' medians are weighted by the heat that each mode carries, and that of the free path needn't be the product of the other two. These medians follow whichever modes still carry the heat, so more scattering can raise them.", "Branches are counted from the lowest at each wavevector.", "The phonons' mesh has 343 wavevectors, and a listed mode's share of the heat is that of all its equivalent wavevectors together. The modes nearest Γ also stand for the longer waves that the mesh misses, so their shares, and those of the lowest frequencies, depend on the mesh.", "Tunnelling between branches is in the conductivity, and is left out of the shares of the heat and of the medians. Tunnelling isn't calculated again for any figure in grains, with one isotope or without four-phonon scattering.", "The grains' walls are taken to scatter every phonon.", "This cell is nearly made up of copies of a smaller one, whose branches it folds together, so tunnelling's share isn't settled. In our test, on structures that a learned potential relaxed and with its forces, practically pure MgO, Si and AlN in cells of 16 to 64 atoms got 11 to 25% less conductivity than in their own cells, and up to 22% of it counted as tunnelling, against under 1%.", "The heat capacity and the diffusivity too are the vibrations' alone.", "The supercells' electrons are smeared by 0.2 eV, which weakens any anomaly that comes from the Fermi surface.", "Wavevectors q are in the reciprocal axes of the conventional cell."], "caution": "Some of these results are doubtful; see the notes after them.", "values": {"conductivity_W_per_m_K": 17, "isotopically_pure_conductivity_W_per_m_K": 17, "conductivity_in_100_nm_grains_W_per_m_K": 9.3, "lattice_thermal_diffusivity_mm2_per_s": 4.2, "isochoric_heat_capacity_MJ_per_m3_K": 4.0, "heat_carriers": {"median_free_path_nm": 94, "median_speed_km_per_s": 5.3, "median_lifetime_ps": 14, "percent_of_heat_capacity_that_carries_half_the_heat": 0.5}, "frequency_below_which_heat_is_carried_cm-1": {"50%": 133, "90%": 207}, "percent_of_heat_by_frequency_cm-1": {"0 to 75": 13, "75 to 100": 27, "100 to 125": 7, "125 to 150": 15, "150 to 175": 19, "175 to 200": 8, "200 to 225": 7, "over 225": 5}, "percent_of_heat_by_branch": {"1": 30, "2": 22, "3": 34, "4": 1, "5": 2, "6": 2, "7 to 48": 8}, "modes_that_carry_the_most_heat": [{"branch": 3, "at": "q = (1/7, 1/7, 1/7)", "equivalent_wavevectors": 8, "frequency_cm-1": 92, "speed_km_per_s": 9.4, "lifetime_ps": 32, "percent_of_heat": 19.9}, {"branch": 1, "at": "q = (4/7, 2/7, 0)", "equivalent_wavevectors": 24, "frequency_cm-1": 134, "speed_km_per_s": 5.0, "lifetime_ps": 24, "percent_of_heat": 7.7}, {"branch": 1, "at": "q = (2/7, 2/7, 0)", "equivalent_wavevectors": 12, "frequency_cm-1": 86, "speed_km_per_s": 5.3, "lifetime_ps": 29, "percent_of_heat": 6.6}, {"branch": 3, "at": "q = (3/7, 1/7, 1/7)", "equivalent_wavevectors": 24, "frequency_cm-1": 171, "speed_km_per_s": 7.7, "lifetime_ps": 7.1, "percent_of_heat": 6.1}, {"branch": 2, "at": "q = (2/7, 0, 0)", "equivalent_wavevectors": 6, "frequency_cm-1": 61, "speed_km_per_s": 5.4, "lifetime_ps": 37, "percent_of_heat": 5.2}, {"branch": 1, "at": "q = (2/7, 0, 0)", "equivalent_wavevectors": 6, "frequency_cm-1": 61, "speed_km_per_s": 5.4, "lifetime_ps": 37, "percent_of_heat": 5.2}, {"branch": 3, "at": "q = (2/7, 2/7, 2/7)", "equivalent_wavevectors": 8, "frequency_cm-1": 181, "speed_km_per_s": 8.6, "lifetime_ps": 12, "percent_of_heat": 4.2}, {"branch": 2, "at": "q = (5/7, 3/7, 1/7)", "equivalent_wavevectors": 48, "frequency_cm-1": 172, "speed_km_per_s": 4.0, "lifetime_ps": 10, "percent_of_heat": 4.2}], "heat_capacity_weighted_anharmonic_linewidth_percent_of_frequency": 3.1, "cubic_forces_at_classical_thermal_displacements_percent_of_harmonic": 20, "four_phonon_percent_of_heat_carrying_phonons_scattering": 11, "tunnelling_percent_of_conductivity": null}, "structure": {"cell": {"a": 8.483}, "sites": [["Ti", "8c", 0.25, 0.25, 0.25], ["Ti", "24e", 0.2612, 0, 0], ["O", "4a", 0, 0, 0], ["N", "4b", 0.5, 0.5, 0.5], ["N", "24d", 0, 0.25, 0.25]], "relaxed_in": "r²SCAN", "starting_structure": "an ordered model of a disordered alloy, made by putting other elements into a structure from the Materials Project or the Crystallography Open Database and relaxing it with the learned potential PET-OMat"}, "ground_state": {"method": "r²SCAN", "program": "dft", "energy_above_hull_meV_per_atom": 2, "magnetic_order": "none"}, "notes_on_the_results": {"notes": ["Its phonons live so long that scattering by electrons, which is left out, may well dominate. So the conductivity may be several times too high, and fall too fast with temperature.", "The conductivity would be 14% higher without four-phonon scattering, and unchanged in the relaxation-time approximation.", "Our own correction for the longest sound waves, which phono3py's mesh samples poorly, gives 16% of the conductivity.", "A separate calculation of its harmonic spectrum, by frozen waves, found no imaginary mode at its own wavevectors."]}, "run_times": {"this_property": ["Drawing of randomly displaced supercells: 1 s on 4 vCPUs (AMD EPYC).", "r²SCAN single point, 44 runs: from 19 s (48 atoms, 36 k-points) to 1.8 min (80 atoms, 4×4×4 k-mesh) on 16 vCPUs (AMD EPYC), summing to 28 min.", "phono3py and FourPhonon, phonon Boltzmann transport with three-phonon scattering and randomly sampled four-phonon processes, after a fit of force constants to given forces (16 atoms, 343 three-phonon q-points): 85 s on 16 vCPUs (AMD EPYC).", "Together these used 7.9 vCPU-hours."]}}